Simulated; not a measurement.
{"formula": "SiP", "space_group": "Cmc2_1", "property": "the gap and the moments in a hybrid functional", "method": {"name": "a hybrid functional, starting from the crystal as relaxed in r²SCAN+rVV10", "program": "dft", "settings": {"hybrid": "r2SCANh"}, "run_in": "r²SCANh", "as_run": ["The DFT code calculated the crystal as relaxed in r²SCAN+rVV10, with no atom moved, in r²SCANh, which has 10% exact exchange at every range, with the rest of exchange and correlation from r²SCAN."], "in_general": "Bands and any moments are made self-consistent in the hybrid from the ground state's magnetic order, with atoms held and without spin–orbit coupling. The less a crystal screens, the more exact exchange it needs. In our tests against 125 nonmagnetic solids' measured gaps, HSE06 was mostly nearer where PBE0 gave under 5 eV, which averaged 0.5 too wide. PBE0 was nearer above. Beyond 6.5 eV both fell short. The DFT code gives the levels and the moments, and our own scripts find the band edges among them."}, "notes": ["The DFT code calculated the crystal as relaxed in r²SCAN+rVV10, with no atom moved, in r²SCANh, which has 10% exact exchange at every range, with the rest of exchange and correlation from r²SCAN."], "values": {"band_gap_by_r²SCANh_in_eV": 1.92}, "structure": {"cell": {"a": 3.518, "b": 20.508, "c": 13.827}, "sites": [["Si", "4a", 0, 0.0599, 0], ["Si", "4a", 0, 0.1707, 0.0416], ["Si", "4a", 0, 0.2021, 0.6129], ["Si", "4a", 0, 0.205, 0.4438], ["Si", "4a", 0, 0.4326, 0.9288], ["Si", "4a", 0, 0.4356, 0.0981], ["P", "4a", 0, 0.0004, 0.6401], ["P", "4a", 0, 0.1138, 0.3521], ["P", "4a", 0, 0.2311, 0.9018], ["P", "4a", 0, 0.3106, 0.6423], ["P", "4a", 0, 0.3444, 0.1897], ["P", "4a", 0, 0.4589, 0.3993]], "relaxed_in": "r²SCAN+rVV10", "starting_structure": "a measured one from the Crystallography Open Database"}, "notes_on_the_results": {"notes": ["Band gap (r²SCANh): 1.92 eV, indirect, from a point near k = (0.07, 0.11, 0) to a point near k = (0.36, 0.93, 0). The least direct gap is 2.06 eV, at a point near k = (0, 0.28, 0). r²SCAN+rVV10's own gap is 1.41 eV, and its least direct gap is 1.56 eV. Here k is in the reciprocal axes of the conventional cell."]}, "run_times": {"this_calculation": ["r²SCANh single point with band energies (24 atoms, 40 k-points, bands at 8 k-points): 6.9 min on 32 vCPUs (Intel Xeon)."]}}